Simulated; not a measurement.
{"formula": "Sc4Ir3Zn", "space_group": "R-3m", "property": "relaxed structure and formation energy", "method": {"name": "r²SCAN", "program": "our DFT code", "known_error": "On alloys and other crystals with few anions or none in our tests, it missed measured formation enthalpies by 0.05 eV per atom and volumes by 1.5% on average. Its competing phases and elements may have used one too. Put on one zero, their energies agreed within 0.13 meV per atom in nine of ten, but about one magnetic run in fifty ended in another state."}, "notes": ["A learned potential took the relaxation's first steps, and DFT finished it. No distortion of lower symmetry was looked for, except any that an order of spins or orbitals brings, so the crystal may be unstable against one.", "The values with spin–orbit coupling rest on a further run, with no atom moved. All the others leave it out. In our tests on six compounds, our DFT code and VASP differed by 0.01 eV per atom on average in the coupling's effect on the formation energy.", "The hull is built from a list of measured and predicted phases of these elements, in the same method. Most of those were relaxed by a learned potential and then loosely by DFT, which in a few left the potential's cell as it was.", "In our tests the cohesive energies of 22 transition metals missed by 0.4 eV per atom on average, and a compound carries its elements' errors in proportion.", "The states at the Fermi level are averaged over about 0.1 eV.", "A label such as Sc1 counts that element's sites, in the structure's order.", "The formation energy is relative to hcp Sc (ferromagnetic in r²SCAN, unlike the real metal; the moments lower that metal by about 40 meV per Sc atom), fcc Ir and hcp Zn."], "caution": "Some of these results are doubtful; see the notes after them.", "values": {"formation_energy_eV_per_atom": -0.968, "energy_above_hull_meV_per_atom": 0, "cohesive_energy_eV_per_atom": 5.84, "band_gap_eV": 0.0, "states_at_fermi_level_per_eV_per_atom": 0.32, "unenhanced_sommerfeld_coefficient_mJ_per_K2_per_mol_of_atoms": 0.76, "density_g_per_cm3": 10.08, "volume_Å3_per_atom": 16.93, "magnetic_order": "none", "formation_energy_with_spin_orbit_eV_per_atom": -0.956, "band_gap_with_spin_orbit_eV": 0.0, "states_at_fermi_level_with_spin_orbit_per_eV_per_atom": 0.29, "dimensions_of_bonding": 3, "is_polar": false, "nearest_neighbours_Å": {"Sc–Ir": 2.77, "Sc–Zn": 2.81}, "neighbours": {"Sc1": "5 Ir (1 at 2.77, 3 at 2.78 and 1 at 2.83 Å), 3 Zn at 2.81 Å and 6 Sc (3 at 3.23 and 3 at 3.29 Å)", "Sc2": "7 Ir (3 at 2.79, 1 at 2.81 and 3 at 2.82 Å), 1 Zn at 2.85 Å and 6 Sc (3 at 3.20 and 3 at 3.23 Å)", "Ir1": "8 Sc (2 at 2.77 and 6 at 2.79 Å) and 6 Ir at 3.25 Å", "Ir2": "8 Sc at 2.78 to 2.83 Å, 3 Zn at 3.22 Å and 3 Ir at 3.25 Å", "Zn": "8 Sc (6 at 2.81 and 2 at 2.85 Å) and 6 Ir at 3.22 Å"}, "lowest_mixture_of_other_formulas": [{"formula": "Sc6Ir5Zn", "space_group": "Immm", "share_of_atoms": 0.75, "formation_energy_eV_per_atom": -1.012, "structure_is_from": "Alexandria"}, {"formula": "Sc2IrZn", "space_group": "Fm-3m", "share_of_atoms": 0.25, "formation_energy_eV_per_atom": -0.783, "structure_is_from": "the Materials Project"}], "energy_above_that_mixture_meV_per_atom": -13}, "structure": {"cell": {"a": 4.565, "c": 22.512}, "sites": [["Sc", "6c", 0, 0, 0.1231], ["Sc", "6c", 0, 0, 0.3735], ["Ir", "3a", 0, 0, 0], ["Ir", "6c", 0, 0, 0.2489], ["Zn", "3b", 0, 0, 0.5]], "relaxed_in": "r²SCAN", "before_relaxation": {"source": "a guess, made by putting other elements into another crystal's structure, and relaxing or resizing it with learned potentials", "space_group": "R-3m", "cell": {"a": 4.571, "c": 22.505}, "sites": [["Sc", "6c", 0, 0, 0.1234], ["Sc", "6c", 0, 0, 0.3736], ["Ir", "3a", 0, 0, 0], ["Ir", "6c", 0, 0, 0.2488], ["Zn", "3b", 0, 0, 0.5]]}}, "notes_on_the_results": {"notes": ["Learned potentials relaxed some other structures of this formula and put them higher, and DFT didn't calculate them, so one may still be lower. The nearest is in space group I4/mmm, and is estimated to lie about 15 meV per atom higher.", "The relaxed crystal is itself among the listed phases, one built by analogy with a form of Sc₄Pt₃Zn.", "No lower state came from starting with parallel or opposed spins."]}, "run_times": {"relaxation_and_ground_state": ["The learned potential PET-MAD, first guess at the structure, which DFT may not use (8 atoms): 23 s on 4 vCPUs (AMD EPYC).", "Our DFT code, r²SCAN single point, 9 runs: from 6 s (8 atoms, 64 k-points, spin-polarised) to 27 s (16 atoms, 128 k-points, spin-polarised, light settings) on 4 vCPUs (AMD EPYC), summing to 2.5 min.", "Our DFT code, r²SCAN single point, 2 runs (16 atoms, 128 k-points, spin-polarised, light settings): 16 to 18 s each on 16 vCPUs (AMD EPYC).", "Our DFT code, r²SCAN relaxation (8 atoms, 256 k-points, 5 steps): 15 s on 4 vCPUs (AMD EPYC).", "Our DFT code, r²SCAN single point with band energies (8 atoms, 392 k-points, bands at 180 k-points): 10 s on 16 vCPUs (AMD EPYC).", "Our DFT code, r²SCAN single point with density of states (8 atoms, 196 k-points, 1,568-point k-mesh for the density of states): 22 s on 4 vCPUs (AMD EPYC).", "Our DFT code, r²SCAN+SOC single point with density of states (8 atoms, 196 k-points, 1,568-point k-mesh for the density of states): 22 s on 16 vCPUs (AMD EPYC).", "Together these used 32 vCPU-minutes."]}}